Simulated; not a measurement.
{"formula": "NaCdVO4", "space_group": "Cmcm", "property": "refractive index and optical absorption", "method": {"name": "r²SCAN by independent particles, moved to HSE06's gap, without excitons, local fields, phonons or spin–orbit coupling", "program": "dft", "known_error": "In our tests on 54 crystals with direct gaps over 1.2 eV, it missed the refractive index measured below the gap by 3% on average, while Abbe numbers were about a quarter too high, and absorption near the edge was often only half the measured."}, "notes": ["The onsets share the error of HSE06's gap. In our tests on 35 oxides of early transition metals to which it gave over 4 eV, HSE06's gap was always wider than the measured one, mostly an edge of absorption, by 1.0 eV on average.", "Coordinates of k are in the reciprocal axes of the conventional cell.", "The remaining notes are on the crystal's structure and ground state.", "In a chromate or an alkali metal's vanadate, the gap in r²SCAN can be too wide, as four were by 15 to 23% in our tests."], "caution": "The crystal's structure or ground state is in some doubt; see the notes after the results.", "structure": {"cell": {"a": 5.828, "b": 9.129, "c": 7.034}, "sites": [["Na", "4c", 0, 0.3174, 0.25], ["Cd", "4a", 0, 0, 0], ["V", "4c", 0, 0.6498, 0.25], ["O", "8f", 0, 0.2423, 0.5562], ["O", "8g", 0.242, 0.5373, 0.25]], "relaxed_in": "r²SCAN", "starting_structure": "a calculated one from the Materials Project"}, "values": {"refractive_index_at_long_wavelengths": 1.94, "electronic_permittivity": 3.77, "refractive_index_at_589_nm": 1.99, "refractive_index_at_589_nm_by_polarisation": {"along a": 1.97, "along b": 2.01, "along c": 1.99}, "birefringence_at_long_wavelengths": 0.046, "birefringence_at_589_nm": 0.048, "abbe_number": 27, "onset_of_direct_absorption_at_1_per_μm_eV": 4.85, "onset_above_band_gap_eV": 0.15, "onset_of_direct_absorption_at_10_per_μm_eV": 5.19, "direct_absorption_at_589_nm_per_μm": 0, "efficiency_of_an_ideal_solar_cell_0.5_μm_thick_by_direct_absorption_percent": 0.0}, "ground_state": {"method": "r²SCAN", "program": "dft", "energy_above_hull_meV_per_atom": 0, "magnetic_order": "none"}, "notes_on_the_results": {"notes": ["Every transition is moved up by 1.14 eV, which makes the least direct gap 4.70 eV, as in HSE06. That is also its band gap.", "The transition across r²SCAN's least direct gap, at the zone-boundary point k = (0, 1, 0), is forbidden or nearly so: its Kane energy 2|p|²/m is under 0.01 eV. The first transition at that point whose mean Kane energy is 1 eV or more lies 1.72 eV higher.", "Some polarisation reaches 1 per μm at 4.83 eV, and at 5.03 eV all of them do, a spread of 0.20 eV. By axis, it is first reached at 4.93 eV along a, 4.83 eV along b and 5.03 eV along c.", "Up to 12 eV, the mean ε₂, smoothed, has peaks of 4.5 at 5.7 eV, 6.4 at 7.6 eV and 6.1 at 8.5 eV.", "The remaining notes are on the crystal's structure and ground state.", "Learned potentials relaxed some other structures of this formula and put them higher, and DFT didn't calculate them, so one may still be lower."]}, "run_times": {"this_property": ["HSE06 single point with band energies (14 atoms, 36 k-points, bands at 3 k-points): 20 s on 16 vCPUs (Intel Xeon).", "r²SCAN single point with independent-particle optics, 2 runs (14 atoms, 96 k-points): 15 s (1 k-point for the optics, 35 empty bands) and 1.8 min (52 empty bands) on 4 vCPUs (AMD EPYC).", "Together these used 14 vCPU-minutes."]}}